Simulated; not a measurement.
{"formula": "La5Ga2Sb", "space_group": "I4/mcm", "property": "Mössbauer parameters", "of": {"nucleus": "121Sb"}, "method": {"name": "r²SCAN", "program": "dft", "known_error": "These runs use the DFT code's usual PAW data, as the ground state did."}, "notes": ["The parameters are for atoms at rest. Velocities are for the γ ray of 37.13 keV. The coupling is eQVzz, for the ground level's tabulated quadrupole moment Q of −543 mb (Stone, IAEA, INDC(NDS)-0833, 2021).", "The hyperfine field rests on the calculated magnetic order, leaves out its orbital and dipolar parts, and isn't given as a value. At Sb in Pd₂MnSb it was 15% too large (Phys. Rev. C 13, OSTI 7362589).", "Spin–orbit coupling is left out, which can move the gradients at and beside Sb. In our tests it moved some heavy elements' by next to nothing, and Bi's in Bi₂Se₃ by over half.", "The gradients are those of the magnetic state, whose order, uneven filling of the orbitals or slight distortion can give a site a gradient or an asymmetry that the structure's symmetry forbids.", "The remaining notes are on the crystal's structure and ground state.", "r²SCAN can give a metal moments that are too large, or that the real one lacks, and can choose the wrong order."], "values": {"sites": {"Sb": {"isomer_shift_mm_per_s": 1.48, "quadrupole_coupling_mm_per_s": 1.54, "Vzz_1e21_V_per_m2": -3.52, "asymmetry": 0, "Vzz_axis": "along c (towards a neighbouring La)", "contact_hyperfine_field_T": null}}}, "structure": {"cell": {"a": 8.473, "c": 13.788}, "sites": [["La", "4c", 0, 0, 0], ["La", "16l", 0.1657, 0.6657, 0.1453], ["Ga", "8h", 0.3731, 0.8731, 0], ["Sb", "4a", 0, 0, 0.25]], "relaxed_in": "r²SCAN", "starting_structure": "a calculated one from the Alexandria database"}, "ground_state": {"method": "r²SCAN", "program": "dft", "energy_above_hull_meV_per_atom": 9, "magnetic_order": "ferromagnetic"}, "notes_on_the_results": {"notes": ["At Sb the calculation gives a contact hyperfine field of −1.5 T, counted as positive along the crystal's net spin moment.", "The isomer shift is against InSb, from the density at the nucleus by a straight line that is fitted to the measured shifts of 16 sites. How well it ranks similar crystals hasn't been tested."]}, "run_times": {"this_property": ["r²SCAN single point with electric field gradients (16 atoms, 432 k-points, spin-polarised): 2.1 min on 16 vCPUs (Intel Xeon).", "r²SCAN single point with electric field gradients on a coarser k-mesh as a check (16 atoms, 200 k-points, spin-polarised): 9.0 min on 4 vCPUs (Intel Xeon).", "Together these used 69 vCPU-minutes."]}}